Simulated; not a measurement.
{"formula": "ZrTiNi4", "space_group": "F-43m", "property": "optical response and colour of a metal", "method": {"name": "r²SCAN", "program": "dft", "known_error": "In our tests on 21 metals, its reflectance near 633 nm missed the measured one by 4 percentage points in the median, but by 19 to 28 in copper, TiN and AuAl₂, and in an earlier test by 38 in VN."}, "notes": ["The spectrum is that of independent particles, without local fields or spin–orbit coupling. The free electrons' damping isn't calculated, but taken as 0.1 eV. The transitions between bands are smeared by 0.1 eV, and their lifetimes, which would smooth peaks and dips, are left out.", "A reflectance is a flat surface's at normal incidence, and the colour is that of its mirror reflection in daylight. They and ε are means over polarisations. The film is free-standing and has that mean ε, and the sunlight is AM1.5G. The sphere is far smaller than the wavelength, and a value for a range is a mean over photon energy.", "The lowest plasmon is taken as the first energy at which ε₁ rises through zero with an ε₂ under 2, or under 5 if that zero is sharp. The strongest peak of energy loss can lie far higher. Over 8 eV ε₁ often grazes zero, so the plasmon can be many eV wide, and another zero could have counted. Its energy hasn't been tested against measurement."], "values": {"unscreened_plasma_energy_of_free_electrons_eV": 3.06, "lowest_plasmon_eV": 10.12, "interband_onset_eV": null, "reflectance_percent": {"450 nm": 56, "550 nm": 63, "633 nm": 69, "650 nm": 69}, "permittivity_at_633_nm": {"ε1": -14, "ε2": 27}, "interband_ε2": {"0.5 eV": 72, "0.75 eV": 63, "1 eV": 62, "1.25 eV": 68, "1.5 eV": 45, "2 eV": 26, "3 eV": 17, "5 eV": 8.1}, "plasmonic_quality_−ε1/ε2_at_633_nm": 0.51, "colour_CIELAB": {"L*": 84, "a*": 4, "b*": 7, "C*": 8}, "sunlight_absorbed_by_an_opaque_piece_percent": 34, "daylight_through_a_10_nm_film_percent": 21, "absorption_of_a_small_sphere_in_water_um2_per_um3": {"400 to 700 nm": 14, "700 to 1350 nm": 2.7}, "mean_interband_ε2_from_800_to_2500_nm": 61}, "structure": {"cell": {"a": 6.784}, "sites": [["Zr", "4a", 0, 0, 0], ["Ti", "4c", 0.25, 0.25, 0.25], ["Ni", "16e", 0.6243, 0.6243, 0.6243]], "relaxed_in": "r²SCAN", "starting_structure": "a calculated one from the Alexandria database"}, "ground_state": {"method": "r²SCAN", "program": "dft", "energy_above_hull_meV_per_atom": 94, "magnetic_order": "none"}, "notes_on_the_results": {"notes": ["The mean ε₁ first rises through zero at 0.53 eV, but with an ε₂ of 76 that is too damped to count as a plasmon. The lowest zero that is sharp, or has little loss, is the plasmon at 10.12 eV.", "The mean ε₂ of the transitions between bands is already over 1 at 0.3 eV, the lowest energy that is looked at, so no onset is given. A clear window, in which it stays under 1 just above the plasmon, is looked for only where the plasmon lies under 5 eV.", "The absorption of a small sphere of it in water has no strong, clear peak between 0.5 and 5 eV, but rises to 66 μm² per μm³ by 5 eV. The sphere's plasmon needs ε₁ near −3.5 and a small ε₂."]}, "run_times": {"this_property": ["r²SCAN single point with independent-particle optics (6 atoms, 9×9×9 k-mesh, 107 bands, k·p interpolation between the k-points): 49 s on 4 vCPUs (Intel Xeon)."]}}